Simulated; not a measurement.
{"material": "amorphous Si₀.₉Al₀.₁O₀.₄₃N₁.₀₁ on GaN", "family": "amorphous insulators on GaN and silicon carbide", "design": {"channel": "GaN", "host": "Si", "guest": "Al", "share": 0.1, "nitrogen": 0.7}, "what": "one periodic stack of amorphous Si₀.₉Al₀.₁O₀.₄₃N₁.₀₁ and GaN(0001), with two interfaces", "formula": "Al6Ga120H18N182O27Si51", "method": "Quenched from the melt with the learned potential PET-MAD, and partly relaxed in r²SCAN with the channel's inner planes held. The barriers use this stack's line-up, HSE06 edges for the channel, and dielectric-dependent PBE0 edges for the vibrating glass. The channel is two mirrored halves, whose backs are capped with hydrogen and face each other across a gap.", "check_against_measurements": {"summary": "Barriers for holes were compared with 18 photoemission values from three groups, mostly of simple oxides on GaN. A change of insulator within one group's values was 0.63 eV off, against 1.03 eV for predicting no change, but among the metal oxides alone it was hardly better than predicting no change. Barriers for electrons failed the same check (1.6 eV off, no better than no change), and oxynitrides, the interface's own dipole and the other properties are unchecked.", "properties": {"barrier for holes": {"bar": "missed, with an error in a change of 0.63 eV, where 0.5 was allowed and predicting no change gives 1.03", "least_change_taken_as_resolved": "0.65 eV"}}, "failed": {"barrier for electrons": "an error in a change of 1.63 eV, against a bar of 0.50 and 1.60 for predicting no change"}}, "known_limit": "Against 12 measured cases on GaN and SiC, ten of this method's conduction edges were within about 0.8 eV, as often high as low. MgO's was about 3 eV too low, and that of an oxide of Al and Ti 1.5 eV too high. So a change in the barrier for electrons between insulators was no better than predicting none.", "caveats": ["By our own rule, a cell is partly crystallised if its cations' strongest Bragg peak is over half a perfect crystal's. Glassy ones have 0.15 to 0.4 of it, and some lie between.", "The hybrid's gaps of these glasses can miss those of real films by about 2 eV either way. Silica's is 9.9 eV against a measured 8.9 (Afanas'ev and Stesmans, 2000), and MgO's barriers on GaN are 2.3 eV for holes and 0.1 for electrons, against a measured 1.2 and 2.8 (Supardan and colleagues, 2019)."], "against_photoemission": "This very pair wasn't compared. In the check's Si₃N₄ on GaN, the barrier for holes is 0.53 eV above one group's measured value. Nitrogen moves the valence edge, and this design may miss by another amount.", "quench_ps": 13.8, "partly_crystallised": false, "strongest_bragg_peak_of_the_cations": 0.329, "barriers_ev": {"electrons": 2.776, "holes": -0.401}, "r2scan_gap_at_one_k_point_ev": 0.365, "largest_force_left_ev_angstrom": 0.077, "structure_from_learned_potential": {"lattice_angstrom": [[9.567, 5.524, 0.0], [-9.567, 5.524, 0.0], [0.0, 0.0, 47.62]], "sites_fractional": [["Ga", 0.0068, 0.5002, 0.5912], ["Ga", 0.1621, 0.8338, 0.59], ["Ga", 0.0011, 0.0024, 0.5871], ["Ga", 0.1784, 0.3416, 0.5906], ["Ga", 0.3372, 0.6712, 0.5889], ["Ga", 0.3401, 0.1743, 0.5877], ["Ga", 0.5132, 0.5097, 0.5882], ["Ga", 0.6751, 0.8401, 0.5901], ["Ga", 0.5036, 0.0083, 0.5887], ["Ga", 0.6754, 0.3391, 0.5874], ["Ga", 0.8389, 0.6673, 0.5874], ["Ga", 0.8397, 0.1726, 0.5894], ["N", 0.1688, 0.67, 0.5767], ["N", 0.3311, 0.0014, 0.5767], ["N", 0.1722, 0.1723, 0.5767], ["N", 0.3437, 0.5088, 0.5755], ["N", 0.5041, 0.8388, 0.5772], ["N", 0.5065, 0.3379, 0.5746], ["N", 0.675, 0.6749, 0.5748], ["N", 0.8372, 0.0071, 0.5746], ["N", 0.6699, 0.1703, 0.5747], ["N", 0.8435, 0.5021, 0.5752], ["N", 0.0033, 0.8346, 0.5744], ["N", 0.01, 0.3372, 0.5761], ["Ga", 0.1662, 0.6666, 0.5351], ["Ga", 0.3325, 0.9996, 0.5348], ["Ga", 0.1672, 0.168, 0.5348], ["Ga", 0.3345, 0.501, 0.5346], ["Ga", 0.5009, 0.8338, 0.5351], ["Ga", 0.5011, 0.3341, 0.534], ["Ga", 0.6676, 0.668, 0.5343], ["Ga", 0.8332, 0.001, 0.5343], ["Ga", 0.6674, 0.167, 0.5342], ["Ga", 0.8352, 0.5001, 0.5344], ["Ga", 0.0006, 0.8332, 0.534], ["Ga", 0.0012, 0.3337, 0.5352], ["N", 0.0, 0.5, 0.5212], ["N", 0.1667, 0.8333, 0.5212], ["N", 0.0, 0.0, 0.5212], ["N", 0.1667, 0.3333, 0.5212], ["N", 0.3333, 0.6667, 0.5212], ["N", 0.3333, 0.1667, 0.5212], ["N", 0.5, 0.5, 0.5212], ["N", 0.6667, 0.8333, 0.5212], ["N", 0.5, 0.0, 0.5212], ["N", 0.6667, 0.3333, 0.5212], ["N", 0.8333, 0.6667, 0.5212], ["N", 0.8333, 0.1667, 0.5212], ["Ga", 0.0, 0.5, 0.4801], ["Ga", 0.1667, 0.8333, 0.4801], ["Ga", 0.0, 0.0, 0.4801], ["Ga", 0.1667, 0.3333, 0.4801], ["Ga", 0.3333, 0.6667, 0.4801], ["Ga", 0.3333, 0.1667, 0.4801], ["Ga", 0.5, 0.5, 0.4801], ["Ga", 0.6667, 0.8333, 0.4801], ["Ga", 0.5, 0.0, 0.4801], ["Ga", 0.6667, 0.3333, 0.4801], ["Ga", 0.8333, 0.6667, 0.4801], ["Ga", 0.8333, 0.1667, 0.4801], ["N", 0.1667, 0.6667, 0.4667], ["N", 0.3333, 1.0, 0.4667], ["N", 0.1667, 0.1667, 0.4667], ["N", 0.3333, 0.5, 0.4667], ["N", 0.5, 0.8333, 0.4667], ["N", 0.5, 0.3333, 0.4667], ["N", 0.6667, 0.6667, 0.4667], ["N", 0.8333, 1.0, 0.4667], ["N", 0.6667, 0.1667, 0.4667], ["N", 0.8333, 0.5, 0.4667], ["N", 0.0, 0.8333, 0.4667], ["N", 1.0, 0.3333, 0.4667], ["Ga", 0.1667, 0.6667, 0.4256], ["Ga", 0.3333, 1.0, 0.4256], ["Ga", 0.1667, 0.1667, 0.4256], ["Ga", 0.3333, 0.5, 0.4256], ["Ga", 0.5, 0.8333, 0.4256], ["Ga", 0.5, 0.3333, 0.4256], ["Ga", 0.6667, 0.6667, 0.4256], ["Ga", 0.8333, 1.0, 0.4256], ["Ga", 0.6667, 0.1667, 0.4256], ["Ga", 0.8333, 0.5, 0.4256], ["Ga", 0.0, 0.8333, 0.4256], ["Ga", 1.0, 0.3333, 0.4256], ["N", 0.0, 0.5, 0.4121], ["N", 0.1667, 0.8333, 0.4121], ["N", 0.0, 0.0, 0.4121], ["N", 0.1667, 0.3333, 0.4121], ["N", 0.3333, 0.6667, 0.4121], ["N", 0.3333, 0.1667, 0.4121], ["N", 0.5, 0.5, 0.4121], ["N", 0.6667, 0.8333, 0.4121], ["N", 0.5, 0.0, 0.4121], ["N", 0.6667, 0.3333, 0.4121], ["N", 0.8333, 0.6667, 0.4121], ["N", 0.8333, 0.1667, 0.4121], ["Ga", 0.0, 0.5, 0.371], ["Ga", 0.1667, 0.8333, 0.371], ["Ga", 0.0, 0.0, 0.371], ["Ga", 0.1667, 0.3333, 0.371], ["Ga", 0.3333, 0.6667, 0.371], ["Ga", 0.3333, 0.1667, 0.371], ["Ga", 0.5, 0.5, 0.371], ["Ga", 0.6667, 0.8333, 0.371], ["Ga", 0.5, 0.0, 0.371], ["Ga", 0.6667, 0.3333, 0.371], ["Ga", 0.8333, 0.6667, 0.371], ["Ga", 0.8333, 0.1667, 0.371], ["N", 0.1667, 0.6667, 0.3576], ["N", 0.3333, 1.0, 0.3576], ["N", 0.1667, 0.1667, 0.3576], ["N", 0.3333, 0.5, 0.3576], ["N", 0.5, 0.8333, 0.3576], ["N", 0.5, 0.3333, 0.3576], ["N", 0.6667, 0.6667, 0.3576], ["N", 0.8333, 1.0, 0.3576], ["N", 0.6667, 0.1667, 0.3576], ["N", 0.8333, 0.5, 0.3576], ["N", 0.0, 0.8333, 0.3576], ["N", 1.0, 0.3333, 0.3576], ["H", 0.3333, 1.0, 0.3362], ["H", 0.1667, 0.1667, 0.3362], ["H", 0.3333, 0.5, 0.3362], ["H", 0.5, 0.8333, 0.3362], ["H", 0.6667, 0.6667, 0.3362], ["H", 0.6667, 0.1667, 0.3362], ["H", 0.8333, 0.5, 0.3362], ["H", 0.0, 0.8333, 0.3362], ["H", 1.0, 0.3333, 0.3362], ["Ga", 0.0024, 0.5021, 0.0018], ["Ga", 0.1668, 0.8305, 0.9992], ["Ga", 0.9923, 0.994, 0.0011], ["Ga", 0.1657, 0.3324, 0.0003], ["Ga", 0.3331, 0.6678, 0.0001], ["Ga", 0.3175, 0.1547, 0.9991], ["Ga", 0.4981, 0.5027, 0.0007], ["Ga", 0.6599, 0.8332, 0.0024], ["Ga", 0.4963, 0.0062, 0.0001], ["Ga", 0.6638, 0.3419, 0.9986], ["Ga", 0.8324, 0.6674, 0.9982], ["Ga", 0.8306, 0.1737, 0.0025], ["N", 0.1682, 0.6672, 0.0151], ["N", 0.3307, 0.9979, 0.0137], ["N", 0.1588, 0.1639, 0.0142], ["N", 0.3319, 0.4997, 0.0132], ["N", 0.4956, 0.8389, 0.0137], ["N", 0.4888, 0.3296, 0.012], ["N", 0.6653, 0.6676, 0.0137], ["N", 0.8271, 0.001, 0.0142], ["N", 0.6613, 0.1722, 0.0124], ["N", 0.8323, 0.5015, 0.0131], ["N", 0.9984, 0.8301, 0.0124], ["N", 0.9996, 0.3325, 0.015], ["Ga", 0.1672, 0.667, 0.0551], ["Ga", 0.3327, 0.9994, 0.0546], ["Ga", 0.1661, 0.1666, 0.0548], ["Ga", 0.3329, 0.4998, 0.0546], ["Ga", 0.4987, 0.8341, 0.0549], ["Ga", 0.498, 0.3322, 0.0539], ["Ga", 0.6673, 0.6665, 0.0548], ["Ga", 0.8332, 0.0004, 0.0553], ["Ga", 0.6655, 0.1675, 0.0546], ["Ga", 0.8333, 0.5004, 0.0543], ["Ga", 0.0001, 0.8322, 0.0541], ["Ga", 0.0008, 0.3337, 0.0554], ["N", 0.0, 0.5, 0.068], ["N", 0.1667, 0.8333, 0.068], ["N", 0.0, 0.0, 0.068], ["N", 0.1667, 0.3333, 0.068], ["N", 0.3333, 0.6667, 0.068], ["N", 0.3333, 0.1667, 0.068], ["N", 0.5, 0.5, 0.068], ["N", 0.6667, 0.8333, 0.068], ["N", 0.5, 0.0, 0.068], ["N", 0.6667, 0.3333, 0.068], ["N", 0.8333, 0.6667, 0.068], ["N", 0.8333, 0.1667, 0.068], ["Ga", 0.0, 0.5, 0.1091], ["Ga", 0.1667, 0.8333, 0.1091], ["Ga", 0.0, 0.0, 0.1091], ["Ga", 0.1667, 0.3333, 0.1091], ["Ga", 0.3333, 0.6667, 0.1091], ["Ga", 0.3333, 0.1667, 0.1091], ["Ga", 0.5, 0.5, 0.1091], ["Ga", 0.6667, 0.8333, 0.1091], ["Ga", 0.5, 0.0, 0.1091], ["Ga", 0.6667, 0.3333, 0.1091], ["Ga", 0.8333, 0.6667, 0.1091], ["Ga", 0.8333, 0.1667, 0.1091], ["N", 0.1667, 0.6667, 0.1225], ["N", 0.3333, 1.0, 0.1225], ["N", 0.1667, 0.1667, 0.1225], ["N", 0.3333, 0.5, 0.1225], ["N", 0.5, 0.8333, 0.1225], ["N", 0.5, 0.3333, 0.1225], ["N", 0.6667, 0.6667, 0.1225], ["N", 0.8333, 1.0, 0.1225], ["N", 0.6667, 0.1667, 0.1225], ["N", 0.8333, 0.5, 0.1225], ["N", 0.0, 0.8333, 0.1225], ["N", 1.0, 0.3333, 0.1225], ["Ga", 0.1667, 0.6667, 0.1636], ["Ga", 0.3333, 1.0, 0.1636], ["Ga", 0.1667, 0.1667, 0.1636], ["Ga", 0.3333, 0.5, 0.1636], ["Ga", 0.5, 0.8333, 0.1636], ["Ga", 0.5, 0.3333, 0.1636], ["Ga", 0.6667, 0.6667, 0.1636], ["Ga", 0.8333, 1.0, 0.1636], ["Ga", 0.6667, 0.1667, 0.1636], ["Ga", 0.8333, 0.5, 0.1636], ["Ga", 0.0, 0.8333, 0.1636], ["Ga", 1.0, 0.3333, 0.1636], ["N", 0.0, 0.5, 0.1771], ["N", 0.1667, 0.8333, 0.1771], ["N", 0.0, 0.0, 0.1771], ["N", 0.1667, 0.3333, 0.1771], ["N", 0.3333, 0.6667, 0.1771], ["N", 0.3333, 0.1667, 0.1771], ["N", 0.5, 0.5, 0.1771], ["N", 0.6667, 0.8333, 0.1771], ["N", 0.5, 0.0, 0.1771], ["N", 0.6667, 0.3333, 0.1771], ["N", 0.8333, 0.6667, 0.1771], ["N", 0.8333, 0.1667, 0.1771], ["Ga", 0.0, 0.5, 0.2182], ["Ga", 0.1667, 0.8333, 0.2182], ["Ga", 0.0, 0.0, 0.2182], ["Ga", 0.1667, 0.3333, 0.2182], ["Ga", 0.3333, 0.6667, 0.2182], ["Ga", 0.3333, 0.1667, 0.2182], ["Ga", 0.5, 0.5, 0.2182], ["Ga", 0.6667, 0.8333, 0.2182], ["Ga", 0.5, 0.0, 0.2182], ["Ga", 0.6667, 0.3333, 0.2182], ["Ga", 0.8333, 0.6667, 0.2182], ["Ga", 0.8333, 0.1667, 0.2182], ["N", 0.1667, 0.6667, 0.2316], ["N", 0.3333, 1.0, 0.2316], ["N", 0.1667, 0.1667, 0.2316], ["N", 0.3333, 0.5, 0.2316], ["N", 0.5, 0.8333, 0.2316], ["N", 0.5, 0.3333, 0.2316], ["N", 0.6667, 0.6667, 0.2316], ["N", 0.8333, 1.0, 0.2316], ["N", 0.6667, 0.1667, 0.2316], ["N", 0.8333, 0.5, 0.2316], ["N", 0.0, 0.8333, 0.2316], ["N", 1.0, 0.3333, 0.2316], ["H", 0.3333, 1.0, 0.253], ["H", 0.1667, 0.1667, 0.253], ["H", 0.3333, 0.5, 0.253], ["H", 0.5, 0.8333, 0.253], ["H", 0.6667, 0.6667, 0.253], ["H", 0.6667, 0.1667, 0.253], ["H", 0.8333, 0.5, 0.253], ["H", 0.0, 0.8333, 0.253], ["H", 1.0, 0.3333, 0.253], ["N", 0.8158, 0.18, 0.6285], ["Si", 0.5194, 0.3507, 0.6929], ["Al", 0.6795, 0.1535, 0.7829], ["N", 0.7321, 0.8704, 0.8678], ["Al", 0.3247, 0.8472, 0.6427], ["N", 0.6925, 0.5159, 0.68], ["N", 0.1437, 0.1617, 0.9156], ["O", 0.1068, 0.5642, 0.775], ["N", 0.0448, 0.3587, 0.9166], ["N", 0.2734, 0.9408, 0.909], ["N", 0.0134, 0.6367, 0.6893], ["N", 0.5127, 0.5896, 0.8607], ["N", 0.292, 0.1501, 0.8703], ["Si", 0.4289, 0.6628, 0.8403], ["Si", 0.3097, 0.0038, 0.877], ["N", 0.6861, 0.3486, 0.6294], ["Si", 0.3109, 0.2284, 0.9021], ["O", 0.1699, 0.3165, 0.7593], ["Si", 0.6138, 0.8773, 0.6965], ["Si", 0.0005, 0.3291, 0.9518], ["Si", 0.5159, 0.187, 0.6408], ["O", 0.1582, 0.6409, 0.9171], ["Si", 0.2313, 0.9519, 0.758], ["O", 0.606, 0.9651, 0.9064], ["O", 0.3696, 0.541, 0.7228], ["N", 0.6889, 0.9885, 0.7774], ["O", 0.4808, 0.0742, 0.9561], ["N", 0.0056, 0.3762, 0.8261], ["Si", 0.1904, 0.6509, 0.9504], ["N", 0.6451, 0.3718, 0.9598], ["Si", 0.2509, 0.6911, 0.7885], ["N", 0.6443, 0.5021, 0.9093], ["N", 0.2181, 0.291, 0.8208], ["N", 0.7038, 0.8624, 0.6297], ["N", 0.2355, 0.6916, 0.724], ["O", 0.0156, 0.7965, 0.8163], ["N", 0.8121, 0.3202, 0.679], ["Si", 0.858, 0.0255, 0.7729], ["Si", 0.4385, 0.9166, 0.8461], ["Si", 0.5149, 0.7045, 0.9478], ["Si", 0.9093, 0.6424, 0.8294], ["Si", 0.1136, 0.536, 0.841], ["N", 0.4523, 0.7927, 0.8644], ["Si", 0.6596, 0.1758, 0.6904], ["N", 0.2038, 0.5096, 0.6787], ["Si", 0.3897, 0.1533, 0.7952], ["Si", 0.8594, 0.0376, 0.8654], ["N", 0.354, 0.9906, 0.7315], ["N", 0.8968, 0.8142, 0.6698], ["N", 0.3523, 0.6656, 0.9593], ["O", 0.4914, 0.9231, 0.814], ["N", 0.5171, 0.1533, 0.7742], ["Si", 0.1154, 0.1158, 0.9502], ["Si", 0.0684, 0.2577, 0.7327], ["Si", 0.2874, 0.4284, 0.6965], ["O", 0.8069, 0.652, 0.9596], ["N", 0.2401, 0.8473, 0.7873], ["O", 0.8503, 0.872, 0.7709], ["N", 0.9453, 0.0723, 0.7387], ["N", 0.2274, 0.0661, 0.9639], ["O", 0.1953, 0.7912, 0.9628], ["Si", 0.6866, 0.5103, 0.6412], ["Si", 0.3383, 0.8601, 0.7115], ["N", 0.8995, 0.5346, 0.7367], ["N", 0.408, 0.7296, 0.7713], ["Si", 0.1129, 0.5517, 0.7037], ["Si", 0.1822, 0.8897, 0.818], ["Si", 0.8619, 0.3631, 0.8082], ["N", 0.9528, 0.9936, 0.9605], ["N", 0.8429, 0.1763, 0.9607], ["O", 0.3837, 0.2176, 0.6295], ["N", 0.0193, 0.1228, 0.8522], ["Si", 0.1812, 0.5039, 0.6431], ["O", 0.3316, 0.8665, 0.6784], ["O", 0.856, 0.5084, 0.8081], ["O", 0.6708, 0.3663, 0.8628], ["O", 0.8035, 0.1417, 0.8757], ["N", 0.8378, 0.7397, 0.7225], ["O", 0.5375, 0.5626, 0.959], ["O", 0.2994, 0.6727, 0.63], ["Si", 0.0533, 0.5016, 0.8999], ["Si", 0.3744, 0.6761, 0.7373], ["Si", 0.675, 0.711, 0.8442], ["O", 0.4832, 0.2498, 0.8223], ["Si", 0.7283, 0.4125, 0.8945], ["N", 0.5358, 0.4971, 0.6279], ["N", 0.2743, 0.8942, 0.8483], ["Si", 0.4952, 0.1679, 0.7389], ["N", 0.6536, 0.8604, 0.9616], ["Si", 0.1986, 0.1565, 0.8417], ["O", 0.1563, 0.8175, 0.6316], ["Si", 0.8484, 0.3312, 0.6435], ["N", 0.4171, 0.2078, 0.924], ["N", 0.2288, 0.0597, 0.8174], ["N", 0.5254, 0.0817, 0.8639], ["N", 0.0709, 0.8628, 0.742], ["N", 0.3957, 0.3875, 0.6773], ["Al", 0.9997, 0.7321, 0.655], ["O", 0.0277, 0.6176, 0.8462], ["O", 0.8992, 0.4891, 0.8963], ["O", 0.4847, 0.8358, 0.719], ["N", 0.3435, 0.4017, 0.9039], ["N", 0.0355, 0.4017, 0.726], ["Si", 0.0431, 0.2428, 0.8234], ["O", 0.1458, 0.5085, 0.8727], ["Si", 0.6542, 0.113, 0.8903], ["N", 0.5074, 0.3148, 0.7262], ["N", 0.4913, 0.0202, 0.6296], ["N", 0.0489, 0.4924, 0.9642], ["Si", 0.9701, 0.4499, 0.7547], ["N", 0.5284, 0.2081, 0.6758], ["Si", 0.5798, 0.8256, 0.8884], ["N", 0.9772, 0.1322, 0.7959], ["Si", 0.5664, 0.2319, 0.9383], ["N", 0.0128, 0.4719, 0.6324], ["Al", 0.6856, 0.0118, 0.6416], ["N", 0.2359, 0.3898, 0.6298], ["O", 0.6329, 0.1607, 0.724], ["Si", 0.9705, 0.7018, 0.7262], ["N", 0.7861, 0.6584, 0.8445], ["N", 0.2715, 0.6318, 0.8226], ["Al", 0.1671, 0.1994, 0.784], ["Si", 0.8094, 0.0074, 0.9582], ["N", 0.6309, 0.7462, 0.6907], ["N", 0.5377, 0.6942, 0.9125], ["Si", 0.3224, 0.0357, 0.9382], ["N", 0.654, 0.0224, 0.6794], ["N", 0.2684, 0.1194, 0.768], ["Si", 0.557, 0.8451, 0.7935], ["N", 0.1439, 0.2929, 0.9592], ["N", 0.832, 0.6607, 0.6277], ["Si", 0.3788, 0.3791, 0.6417], ["Si", 0.8432, 0.8412, 0.6383], ["Al", 0.8335, 0.4745, 0.6988], ["O", 0.9868, 0.96, 0.6241], ["Si", 0.5088, 0.5409, 0.8955], ["Si", 0.9314, 0.8992, 0.7408], ["N", 0.8556, 0.3125, 0.774], ["N", 0.677, 0.2484, 0.9111], ["Si", 0.184, 0.3335, 0.9211], ["N", 0.5741, 0.7361, 0.8174], ["Si", 0.7586, 0.7089, 0.691], ["Si", 0.6009, 0.2368, 0.8406], ["N", 0.7144, 0.2214, 0.8202], ["O", 0.164, 0.2737, 0.7054], ["Si", 0.6671, 0.5263, 0.9463]]}, "structure_after_r2scan": {"lattice_angstrom": [[9.567, 5.524, 0.0], [-9.567, 5.524, 0.0], [0.0, 0.0, 47.62]], "sites_fractional": [["Ga", 0.0046, 0.4968, 0.5915], ["Ga", 0.1601, 0.8305, 0.5903], ["Ga", 0.9999, 0.9991, 0.5875], ["Ga", 0.1766, 0.3388, 0.5907], ["Ga", 0.3353, 0.6679, 0.5893], ["Ga", 0.3387, 0.1713, 0.588], ["Ga", 0.5115, 0.5066, 0.5887], ["Ga", 0.6742, 0.8368, 0.5902], ["Ga", 0.5022, 0.0054, 0.5889], ["Ga", 0.6732, 0.3357, 0.5878], ["Ga", 0.8373, 0.6636, 0.5876], ["Ga", 0.8383, 0.1697, 0.5897], ["N", 0.1673, 0.667, 0.5767], ["N", 0.3293, 0.9986, 0.5767], ["N", 0.171, 0.1695, 0.5769], ["N", 0.3425, 0.5064, 0.5757], ["N", 0.5027, 0.8358, 0.5773], ["N", 0.505, 0.335, 0.5746], ["N", 0.6736, 0.6715, 0.5748], ["N", 0.8367, 0.0047, 0.5747], ["N", 0.6684, 0.1677, 0.5748], ["N", 0.8416, 0.4986, 0.5753], ["N", 0.0018, 0.8314, 0.5745], ["N", 0.0087, 0.3347, 0.5761], ["Ga", 0.1659, 0.6663, 0.5353], ["Ga", 0.3323, 0.9994, 0.535], ["Ga", 0.167, 0.1677, 0.535], ["Ga", 0.3346, 0.501, 0.5348], ["Ga", 0.5007, 0.8335, 0.5353], ["Ga", 0.501, 0.3339, 0.5342], ["Ga", 0.6674, 0.6677, 0.5344], ["Ga", 0.8333, 0.0009, 0.5345], ["Ga", 0.6672, 0.1669, 0.5344], ["Ga", 0.835, 0.4998, 0.5345], ["Ga", 0.0005, 0.8328, 0.5342], ["Ga", 0.0011, 0.3335, 0.5353], ["N", 0.0, 0.5, 0.5212], ["N", 0.1667, 0.8333, 0.5212], ["N", 0.0, 0.0, 0.5212], ["N", 0.1667, 0.3333, 0.5212], ["N", 0.3333, 0.6667, 0.5212], ["N", 0.3333, 0.1667, 0.5212], ["N", 0.5, 0.5, 0.5212], ["N", 0.6667, 0.8333, 0.5212], ["N", 0.5, 0.0, 0.5212], ["N", 0.6667, 0.3333, 0.5212], ["N", 0.8333, 0.6667, 0.5212], ["N", 0.8333, 0.1667, 0.5212], ["Ga", 0.0, 0.5, 0.4801], ["Ga", 0.1667, 0.8333, 0.4801], ["Ga", 0.0, 0.0, 0.4801], ["Ga", 0.1667, 0.3333, 0.4801], ["Ga", 0.3333, 0.6667, 0.4801], ["Ga", 0.3333, 0.1667, 0.4801], ["Ga", 0.5, 0.5, 0.4801], ["Ga", 0.6667, 0.8333, 0.4801], ["Ga", 0.5, 0.0, 0.4801], ["Ga", 0.6667, 0.3333, 0.4801], ["Ga", 0.8333, 0.6667, 0.4801], ["Ga", 0.8333, 0.1667, 0.4801], ["N", 0.1667, 0.6667, 0.4667], ["N", 0.3333, 1.0, 0.4667], ["N", 0.1667, 0.1667, 0.4667], ["N", 0.3333, 0.5, 0.4667], ["N", 0.5, 0.8333, 0.4667], ["N", 0.5, 0.3333, 0.4667], ["N", 0.6667, 0.6667, 0.4667], ["N", 0.8333, 1.0, 0.4667], ["N", 0.6667, 0.1667, 0.4667], ["N", 0.8333, 0.5, 0.4667], ["N", 0.0, 0.8333, 0.4667], ["N", 1.0, 0.3333, 0.4667], ["Ga", 0.1667, 0.6667, 0.4256], ["Ga", 0.3333, 1.0, 0.4256], ["Ga", 0.1667, 0.1667, 0.4256], ["Ga", 0.3333, 0.5, 0.4256], ["Ga", 0.5, 0.8333, 0.4256], ["Ga", 0.5, 0.3333, 0.4256], ["Ga", 0.6667, 0.6667, 0.4256], ["Ga", 0.8333, 1.0, 0.4256], ["Ga", 0.6667, 0.1667, 0.4256], ["Ga", 0.8333, 0.5, 0.4256], ["Ga", 0.0, 0.8333, 0.4256], ["Ga", 1.0, 0.3333, 0.4256], ["N", 0.0, 0.5, 0.4121], ["N", 0.1667, 0.8333, 0.4121], ["N", 0.0, 0.0, 0.4121], ["N", 0.1667, 0.3333, 0.4121], ["N", 0.3333, 0.6667, 0.4121], ["N", 0.3333, 0.1667, 0.4121], ["N", 0.5, 0.5, 0.4121], ["N", 0.6667, 0.8333, 0.4121], ["N", 0.5, 0.0, 0.4121], ["N", 0.6667, 0.3333, 0.4121], ["N", 0.8333, 0.6667, 0.4121], ["N", 0.8333, 0.1667, 0.4121], ["Ga", 0.0, 0.5, 0.371], ["Ga", 0.1667, 0.8333, 0.371], ["Ga", 0.0, 0.0, 0.371], ["Ga", 0.1667, 0.3333, 0.371], ["Ga", 0.3333, 0.6667, 0.371], ["Ga", 0.3333, 0.1667, 0.371], ["Ga", 0.5, 0.5, 0.371], ["Ga", 0.6667, 0.8333, 0.371], ["Ga", 0.5, 0.0, 0.371], ["Ga", 0.6667, 0.3333, 0.371], ["Ga", 0.8333, 0.6667, 0.371], ["Ga", 0.8333, 0.1667, 0.371], ["N", 0.1667, 0.6667, 0.3576], ["N", 0.3333, 1.0, 0.3576], ["N", 0.1667, 0.1667, 0.3576], ["N", 0.3333, 0.5, 0.3576], ["N", 0.5, 0.8333, 0.3576], ["N", 0.5, 0.3333, 0.3576], ["N", 0.6667, 0.6667, 0.3576], ["N", 0.8333, 1.0, 0.3576], ["N", 0.6667, 0.1667, 0.3576], ["N", 0.8333, 0.5, 0.3576], ["N", 0.0, 0.8333, 0.3576], ["N", 1.0, 0.3333, 0.3576], ["H", 0.3333, 1.0, 0.3362], ["H", 0.1667, 0.1667, 0.3362], ["H", 0.3333, 0.5, 0.3362], ["H", 0.5, 0.8333, 0.3362], ["H", 0.6667, 0.6667, 0.3362], ["H", 0.6667, 0.1667, 0.3362], ["H", 0.8333, 0.5, 0.3362], ["H", 0.0, 0.8333, 0.3362], ["H", 1.0, 0.3333, 0.3362], ["Ga", 0.0024, 0.5006, 0.0016], ["Ga", 0.1664, 0.8291, 0.999], ["Ga", 0.9911, 0.9923, 0.0007], ["Ga", 0.1657, 0.3308, 1.0], ["Ga", 0.3329, 0.6671, 0.9998], ["Ga", 0.3166, 0.1525, 0.9988], ["Ga", 0.4981, 0.5011, 0.0002], ["Ga", 0.6601, 0.8324, 0.002], ["Ga", 0.496, 0.0058, 0.9989], ["Ga", 0.6636, 0.3398, 0.9985], ["Ga", 0.831, 0.6653, 0.9982], ["Ga", 0.8309, 0.1711, 0.0021], ["N", 0.1683, 0.6659, 0.0151], ["N", 0.3307, 0.9964, 0.0137], ["N", 0.158, 0.1619, 0.0142], ["N", 0.3319, 0.4985, 0.013], ["N", 0.4957, 0.8384, 0.0134], ["N", 0.4885, 0.3282, 0.012], ["N", 0.6646, 0.6665, 0.0137], ["N", 0.8269, 0.9993, 0.0145], ["N", 0.662, 0.1706, 0.0123], ["N", 0.8323, 0.5004, 0.0132], ["N", 0.9979, 0.8288, 0.0124], ["N", 0.9996, 0.3308, 0.0149], ["Ga", 0.1672, 0.6669, 0.0549], ["Ga", 0.3329, 0.9992, 0.0543], ["Ga", 0.1659, 0.1664, 0.0546], ["Ga", 0.333, 0.4997, 0.0543], ["Ga", 0.4987, 0.8344, 0.0545], ["Ga", 0.4977, 0.3322, 0.0537], ["Ga", 0.667, 0.6664, 0.0546], ["Ga", 0.833, 0.0002, 0.0551], ["Ga", 0.6652, 0.1671, 0.0542], ["Ga", 0.8333, 0.5003, 0.0541], ["Ga", 1.0, 0.8321, 0.0539], ["Ga", 0.0007, 0.3333, 0.0551], ["N", 0.0, 0.5, 0.068], ["N", 0.1667, 0.8333, 0.068], ["N", 0.0, 0.0, 0.068], ["N", 0.1667, 0.3333, 0.068], ["N", 0.3333, 0.6667, 0.068], ["N", 0.3333, 0.1667, 0.068], ["N", 0.5, 0.5, 0.068], ["N", 0.6667, 0.8333, 0.068], ["N", 0.5, 0.0, 0.068], ["N", 0.6667, 0.3333, 0.068], ["N", 0.8333, 0.6667, 0.068], ["N", 0.8333, 0.1667, 0.068], ["Ga", 0.0, 0.5, 0.1091], ["Ga", 0.1667, 0.8333, 0.1091], ["Ga", 0.0, 0.0, 0.1091], ["Ga", 0.1667, 0.3333, 0.1091], ["Ga", 0.3333, 0.6667, 0.1091], ["Ga", 0.3333, 0.1667, 0.1091], ["Ga", 0.5, 0.5, 0.1091], ["Ga", 0.6667, 0.8333, 0.1091], ["Ga", 0.5, 0.0, 0.1091], ["Ga", 0.6667, 0.3333, 0.1091], ["Ga", 0.8333, 0.6667, 0.1091], ["Ga", 0.8333, 0.1667, 0.1091], ["N", 0.1667, 0.6667, 0.1225], ["N", 0.3333, 1.0, 0.1225], ["N", 0.1667, 0.1667, 0.1225], ["N", 0.3333, 0.5, 0.1225], ["N", 0.5, 0.8333, 0.1225], ["N", 0.5, 0.3333, 0.1225], ["N", 0.6667, 0.6667, 0.1225], ["N", 0.8333, 1.0, 0.1225], ["N", 0.6667, 0.1667, 0.1225], ["N", 0.8333, 0.5, 0.1225], ["N", 0.0, 0.8333, 0.1225], ["N", 1.0, 0.3333, 0.1225], ["Ga", 0.1667, 0.6667, 0.1636], ["Ga", 0.3333, 1.0, 0.1636], ["Ga", 0.1667, 0.1667, 0.1636], ["Ga", 0.3333, 0.5, 0.1636], ["Ga", 0.5, 0.8333, 0.1636], ["Ga", 0.5, 0.3333, 0.1636], ["Ga", 0.6667, 0.6667, 0.1636], ["Ga", 0.8333, 1.0, 0.1636], ["Ga", 0.6667, 0.1667, 0.1636], ["Ga", 0.8333, 0.5, 0.1636], ["Ga", 0.0, 0.8333, 0.1636], ["Ga", 1.0, 0.3333, 0.1636], ["N", 0.0, 0.5, 0.1771], ["N", 0.1667, 0.8333, 0.1771], ["N", 0.0, 0.0, 0.1771], ["N", 0.1667, 0.3333, 0.1771], ["N", 0.3333, 0.6667, 0.1771], ["N", 0.3333, 0.1667, 0.1771], ["N", 0.5, 0.5, 0.1771], ["N", 0.6667, 0.8333, 0.1771], ["N", 0.5, 0.0, 0.1771], ["N", 0.6667, 0.3333, 0.1771], ["N", 0.8333, 0.6667, 0.1771], ["N", 0.8333, 0.1667, 0.1771], ["Ga", 0.0, 0.5, 0.2182], ["Ga", 0.1667, 0.8333, 0.2182], ["Ga", 0.0, 0.0, 0.2182], ["Ga", 0.1667, 0.3333, 0.2182], ["Ga", 0.3333, 0.6667, 0.2182], ["Ga", 0.3333, 0.1667, 0.2182], ["Ga", 0.5, 0.5, 0.2182], ["Ga", 0.6667, 0.8333, 0.2182], ["Ga", 0.5, 0.0, 0.2182], ["Ga", 0.6667, 0.3333, 0.2182], ["Ga", 0.8333, 0.6667, 0.2182], ["Ga", 0.8333, 0.1667, 0.2182], ["N", 0.1667, 0.6667, 0.2316], ["N", 0.3333, 1.0, 0.2316], ["N", 0.1667, 0.1667, 0.2316], ["N", 0.3333, 0.5, 0.2316], ["N", 0.5, 0.8333, 0.2316], ["N", 0.5, 0.3333, 0.2316], ["N", 0.6667, 0.6667, 0.2316], ["N", 0.8333, 1.0, 0.2316], ["N", 0.6667, 0.1667, 0.2316], ["N", 0.8333, 0.5, 0.2316], ["N", 0.0, 0.8333, 0.2316], ["N", 1.0, 0.3333, 0.2316], ["H", 0.3333, 1.0, 0.253], ["H", 0.1667, 0.1667, 0.253], ["H", 0.3333, 0.5, 0.253], ["H", 0.5, 0.8333, 0.253], ["H", 0.6667, 0.6667, 0.253], ["H", 0.6667, 0.1667, 0.253], ["H", 0.8333, 0.5, 0.253], ["H", 0.0, 0.8333, 0.253], ["H", 1.0, 0.3333, 0.253], ["N", 0.8131, 0.1745, 0.6286], ["Si", 0.5162, 0.3442, 0.6932], ["Al", 0.6757, 0.1449, 0.7831], ["N", 0.7307, 0.8626, 0.8679], ["Al", 0.3212, 0.842, 0.6431], ["N", 0.6894, 0.5103, 0.6799], ["N", 0.144, 0.1583, 0.9157], ["O", 0.1021, 0.5566, 0.7751], ["N", 0.0458, 0.3563, 0.9167], ["N", 0.2767, 0.937, 0.9092], ["N", 0.0087, 0.6293, 0.6896], ["N", 0.5106, 0.5827, 0.8607], ["N", 0.2899, 0.143, 0.8704], ["Si", 0.4261, 0.6552, 0.8401], ["Si", 0.3103, 0.9982, 0.8769], ["N", 0.6826, 0.3431, 0.6295], ["Si", 0.3105, 0.2238, 0.9018], ["O", 0.1655, 0.3061, 0.7593], ["Si", 0.6098, 0.87, 0.6969], ["Si", 0.0003, 0.3261, 0.9515], ["Si", 0.5123, 0.1815, 0.6408], ["O", 0.1564, 0.6362, 0.9168], ["Si", 0.2275, 0.9449, 0.7581], ["O", 0.6057, 0.9588, 0.9066], ["O", 0.3666, 0.5346, 0.7228], ["N", 0.6854, 0.9799, 0.7775], ["O", 0.4795, 0.0714, 0.9569], ["N", 0.0014, 0.3671, 0.8264], ["Si", 0.1889, 0.6473, 0.9499], ["N", 0.6448, 0.3686, 0.9599], ["Si", 0.2466, 0.6837, 0.7886], ["N", 0.6428, 0.4962, 0.9094], ["N", 0.2156, 0.2837, 0.821], ["N", 0.7034, 0.857, 0.6296], ["N", 0.2322, 0.684, 0.724], ["O", 0.0113, 0.7857, 0.8166], ["N", 0.8077, 0.3132, 0.6792], ["Si", 0.8548, 0.0175, 0.7734], ["Si", 0.4334, 0.9065, 0.8461], ["Si", 0.5137, 0.7008, 0.9473], ["Si", 0.9056, 0.6329, 0.8299], ["Si", 0.1103, 0.5274, 0.8408], ["N", 0.4494, 0.7845, 0.8645], ["Si", 0.6544, 0.1685, 0.6906], ["N", 0.1989, 0.5015, 0.6789], ["Si", 0.3855, 0.1432, 0.7951], ["Si", 0.8571, 0.0301, 0.8653], ["N", 0.3499, 0.9831, 0.7314], ["N", 0.893, 0.8072, 0.6702], ["N", 0.3516, 0.6636, 0.9593], ["O", 0.4881, 0.9139, 0.8143], ["N", 0.5138, 0.1452, 0.7743], ["Si", 0.1142, 0.1121, 0.9499], ["Si", 0.0637, 0.2488, 0.7328], ["Si", 0.2833, 0.4209, 0.6969], ["O", 0.8049, 0.6487, 0.96], ["N", 0.2369, 0.8408, 0.7873], ["O", 0.8484, 0.8644, 0.7714], ["N", 0.9407, 0.0633, 0.7388], ["N", 0.2256, 0.0618, 0.9641], ["O", 0.1909, 0.7852, 0.963], ["Si", 0.6835, 0.505, 0.6416], ["Si", 0.3345, 0.8525, 0.7118], ["N", 0.8944, 0.5264, 0.7367], ["N", 0.4039, 0.7205, 0.7715], ["Si", 0.1082, 0.5435, 0.7041], ["Si", 0.1776, 0.8816, 0.8181], ["Si", 0.8579, 0.3539, 0.8085], ["N", 0.9508, 0.9916, 0.9605], ["N", 0.8434, 0.1732, 0.9607], ["O", 0.3807, 0.2131, 0.6293], ["N", 0.0177, 0.1148, 0.8526], ["Si", 0.1777, 0.4982, 0.6435], ["O", 0.3298, 0.8576, 0.6785], ["O", 0.8514, 0.4986, 0.8087], ["O", 0.6673, 0.3564, 0.8628], ["O", 0.8007, 0.1343, 0.8757], ["N", 0.8325, 0.7325, 0.7228], ["O", 0.5366, 0.5593, 0.9592], ["O", 0.2961, 0.6675, 0.63], ["Si", 0.0522, 0.497, 0.8993], ["Si", 0.37, 0.6682, 0.7377], ["Si", 0.6732, 0.7021, 0.844], ["O", 0.478, 0.2374, 0.8225], ["Si", 0.7265, 0.4063, 0.8942], ["N", 0.5329, 0.492, 0.6281], ["N", 0.271, 0.887, 0.8485], ["Si", 0.4902, 0.1597, 0.7392], ["N", 0.6529, 0.8571, 0.9615], ["Si", 0.195, 0.1478, 0.8415], ["O", 0.152, 0.8112, 0.6318], ["Si", 0.8448, 0.3251, 0.6439], ["N", 0.415, 0.2044, 0.9247], ["N", 0.2219, 0.0506, 0.8171], ["N", 0.5206, 0.0725, 0.8643], ["N", 0.0666, 0.855, 0.742], ["N", 0.3921, 0.3807, 0.6774], ["Al", 0.9973, 0.7261, 0.656], ["O", 0.0241, 0.6081, 0.8468], ["O", 0.8971, 0.4825, 0.8967], ["O", 0.4817, 0.829, 0.7195], ["N", 0.3434, 0.3973, 0.904], ["N", 0.0321, 0.3941, 0.7263], ["Si", 0.0411, 0.2352, 0.8235], ["O", 0.1448, 0.5015, 0.8725], ["Si", 0.6515, 0.1058, 0.8901], ["N", 0.5079, 0.3094, 0.7263], ["N", 0.4865, 0.0155, 0.6295], ["N", 0.0483, 0.4891, 0.9642], ["Si", 0.9651, 0.4414, 0.755], ["N", 0.5239, 0.2013, 0.6757], ["Si", 0.5791, 0.8199, 0.8879], ["N", 0.9745, 0.1235, 0.7962], ["Si", 0.5655, 0.2287, 0.9382], ["N", 0.0094, 0.4656, 0.6324], ["Al", 0.6865, 0.0056, 0.6423], ["N", 0.233, 0.385, 0.6297], ["O", 0.6273, 0.1517, 0.724], ["Si", 0.965, 0.6939, 0.7266], ["N", 0.7823, 0.6468, 0.8457], ["N", 0.2678, 0.6238, 0.8227], ["Al", 0.1646, 0.1906, 0.7842], ["Si", 0.8071, 0.0041, 0.9565], ["N", 0.6256, 0.7385, 0.6904], ["N", 0.5383, 0.6891, 0.9124], ["Si", 0.3214, 0.0319, 0.9381], ["N", 0.6506, 0.0156, 0.6796], ["N", 0.267, 0.1127, 0.7676], ["Si", 0.5538, 0.8367, 0.7935], ["N", 0.1423, 0.2886, 0.9593], ["N", 0.8287, 0.6555, 0.6278], ["Si", 0.3756, 0.3746, 0.642], ["Si", 0.8419, 0.834, 0.6386], ["Al", 0.8274, 0.4667, 0.6992], ["O", 0.9848, 0.9544, 0.6243], ["Si", 0.5082, 0.5358, 0.8952], ["Si", 0.9274, 0.8913, 0.7412], ["N", 0.8516, 0.3042, 0.7743], ["N", 0.674, 0.2413, 0.9112], ["Si", 0.1839, 0.3295, 0.9206], ["N", 0.5721, 0.7281, 0.8175], ["Si", 0.7538, 0.7023, 0.6914], ["Si", 0.5969, 0.227, 0.8405], ["N", 0.711, 0.2117, 0.8205], ["O", 0.1605, 0.2659, 0.7055], ["Si", 0.6668, 0.5226, 0.946]]}, "definitions": "The barrier for holes is the channel's valence edge less the insulator's, and that for electrons is the insulator's conduction edge less the channel's. By our own rule, the glass's valence edge passes over one filled level for every 20 anions, which in oxides usually puts it 0.2 to 0.7 eV under the highest, and with nitrogen can put it further. Its conduction edge passes over up to as many empty levels that are spread over fewer than ten atoms.", "run_times": ["r²SCAN and HSE06 on the channel's crystal (4 atoms): 11 s on 16 vCPUs (Intel Xeon).", "melt, quench and vibrations of the glass with PET-MAD, 6 runs (127 atoms): 2,326 to 2,972 s each on 4 vCPUs (AMD EPYC).", "r²SCAN relaxation of the glass in the DFT code, 6 runs (127 atoms): 97 to 188 s each on 16 vCPUs (AMD EPYC, Intel Xeon).", "levels of the glass in the DFT code, once with HSE06 and twice with dielectric-dependent PBE0, 6 runs (127 atoms): 137 to 743 s each on 16 vCPUs (AMD EPYC, Intel Xeon).", "melt and quench of the insulator on the channel with PET-MAD, 10 runs (314 atoms): 1,447 to 2,770 s each on 16 vCPUs (AMD EPYC).", "r²SCAN relaxation of the stack in the DFT code, 10 runs (404 atoms): 305 to 1,534 s each on 16 vCPUs (AMD EPYC, Intel Xeon)."]}